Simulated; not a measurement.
{"formula": "Mg2Mn3O7", "space_group": "P-1", "property": "relaxed structure and formation energy", "method": {"name": "r²SCAN+U (U = 1.7 eV on Mn)", "program": "dft", "known_error": "On oxides and halides with a U in our tests, it missed measured formation enthalpies by 0.03 eV per atom and volumes by 1% on average. Its competing phases and elements may have used any of our builds. Put on one zero, their energies agreed within 0.13 meV per atom in nine of ten, but about one magnetic run in fifty ended in another state."}, "notes": ["A learned potential took the relaxation's first steps, and DFT finished it. No distortion of lower symmetry was looked for, except any that an order of spins or orbitals brings, so the crystal may be unstable against one.", "The hull is built from a list of measured and predicted phases of these elements, in the same method. Most of those were relaxed by a learned potential and then loosely by DFT, which in a few left the potential's cell as it was.", "The energies of the metals with a U, and of O₂, F₂ and Cl₂, each have a shift that is fitted to measured formation enthalpies.", "A label such as Mg1 counts that element's sites, in the structure's order.", "The formation energy is relative to hcp Mg, Mn's fitted energy and O₂'s fitted energy.", "Our list of phases has no other structure of this formula, so none was compared.", "Its gap is called direct or indirect in the zone of the magnetic cell, which is twice as large as the crystal's primitive cell and folds its bands.", "In our tests on oxides, the gap in r²SCAN with a U missed measured ones by 0.5 eV on average, and was about as often too wide as too narrow.", "r²SCAN+U can choose the wrong magnetic order, or give one to a crystal that really has none."], "caution": "Some of these results are doubtful; see the notes after them.", "values": {"formation_energy_eV_per_atom": -2.307, "energy_above_hull_meV_per_atom": 51, "band_gap_eV": 0.92, "gap_is_direct": false, "least_direct_gap_eV": 1.15, "density_g_per_cm3": 4.23, "volume_Å3_per_atom": 10.64, "magnetic_order": "antiferromagnetic", "kind_of_order_is_decided_in_this_method": true, "net_moment_μB_per_formula_unit": 0.0, "dimensions_of_bonding": 3, "is_polar": false, "nearest_neighbours_Å": {"Mn–O": 1.83, "Mg–O": 1.93}, "neighbours": {"Mg1": "6 O at 2.06 to 2.19 Å [MgO₆ octahedron, angles 76 to 104°]", "Mg2": "4 O at 1.93 to 2.03 Å [MgO₄ tetrahedron, angles 102 to 119°]", "Mn1 and Mn2": "6 O at 1.83 to 2.22 Å [MnO₆ octahedron, uneven bonds, angles 76 to 101°]", "Mn3": "6 O at 1.90 to 1.94 Å [MnO₆ octahedron, angles 81 to 98°]", "O1": "3 Mn (1 at 1.93, 1 at 2.03 and 1 at 2.14 Å) and 2 Mg at 2.12 and 2.19 Å", "O2, O4 and O7": "3 Mn (2 at 1.88 to 1.97 and 1 at 2.19 to 2.22 Å) and 1 Mg at 1.97 to 2.07 Å", "O3 and O6": "2 Mn at 1.90 to 2.04 Å and 2 Mg at 2.01 to 2.09 Å", "O5": "2 Mn at 1.83 and 1.96 Å and 1 Mg at 1.93 Å"}, "shortest_distances_of_other_pairs_Å": {"Mn–Mn": 2.84, "Mg–Mn": 2.94, "Mg–Mg": 3.05}, "lowest_mixture_of_other_formulas": [{"formula": "MgMn2O4", "space_group": "I4_1/amd", "share_of_atoms": 0.583, "formation_energy_eV_per_atom": -2.335, "structure_is_from": "the Materials Project"}, {"formula": "MgMnO3", "space_group": "R-3", "share_of_atoms": 0.417, "formation_energy_eV_per_atom": -2.39, "structure_is_from": "the Materials Project"}], "energy_above_that_mixture_meV_per_atom": 51}, "structure": {"cell": {"a": 6.024, "b": 6.471, "c": 7.727, "alpha": 114.34, "beta": 98.19, "gamma": 104.45}, "sites": [["Mg", "2i", 0.1606, 0.1617, 0.4363], ["Mg", "2i", 0.3215, 0.1939, 0.0334], ["Mn", "2i", 0.0792, 0.5831, 0.7264], ["Mn", "2i", 0.2238, 0.7142, 0.1433], ["Mn", "2i", 0.3588, 0.86, 0.5786], ["O", "2i", 0.0837, 0.7969, 0.3769], ["O", "2i", 0.0994, 0.3754, 0.0888], ["O", "2i", 0.168, 0.9243, 0.7561], ["O", "2i", 0.2299, 0.5241, 0.5181], ["O", "2i", 0.3498, 0.6372, 0.9328], ["O", "2i", 0.352, 0.0658, 0.2319], ["O", "2i", 0.463, 0.1818, 0.6137]], "relaxed_in": "r²SCAN+U (U = 1.7 eV on Mn)", "before_relaxation": {"source": "a calculated one from the Materials Project", "space_group": "P-1", "cell": {"a": 6.086, "b": 6.64, "c": 7.85, "alpha": 114.9, "beta": 98.99, "gamma": 103.74}, "sites": [["Mg", "2i", 0.1568, 0.1581, 0.4354], ["Mg", "2i", 0.3245, 0.194, 0.0357], ["Mn", "2i", 0.071, 0.5806, 0.722], ["Mn", "2i", 0.2221, 0.716, 0.1417], ["Mn", "2i", 0.3585, 0.8627, 0.5779], ["O", "2i", 0.0851, 0.8041, 0.3766], ["O", "2i", 0.1085, 0.3837, 0.0894], ["O", "2i", 0.1717, 0.9304, 0.7573], ["O", "2i", 0.2221, 0.52, 0.5069], ["O", "2i", 0.3421, 0.639, 0.922], ["O", "2i", 0.3459, 0.0627, 0.2301], ["O", "2i", 0.4636, 0.1826, 0.6159]]}}, "notes_on_the_results": {"notes": ["Through its 6 O, Mg1 shares edges with 1 Mg and 6 Mn, and corners with 2 Mg (Mg–O–Mg 115 to 129°) and 4 Mn. Through its 4 O, Mg2 shares corners with 2 Mg (Mg–O–Mg 115 to 129°) and 9 Mn. Through its 6 O, Mn1 shares edges with 2 Mg and 5 Mn, and corners with 4 Mg. Through its 6 O, Mn2 shares edges with 1 Mg and 5 Mn, and corners with 6 Mg. Through its 6 O, Mn3 shares edges with 3 Mg and 5 Mn, and corners with 3 Mg.", "Occupations of the d shells' natural orbitals, out of 1 for each spin, with U = 1.7 eV on Mn: Mn1, majority 1.00, 0.99 × 2, 0.98, 0.45 and minority 0.25, 0.17, 0.09, 0.08, 0.07; Mn2, majority 1.00 × 2, 0.99, 0.98, 0.46 and minority 0.25, 0.15, 0.10, 0.08, 0.05; Mn3, majority 1.00, 0.99 × 2, 0.50, 0.49 and minority 0.32 × 2, 0.13, 0.12, 0.11.", "The electrons with a U may settle in several states, and this is the lowest that a search found in this cell."]}, "run_times": {"relaxation_and_ground_state": ["The learned potential PET-OMat, first guess at the structure, which DFT may not use (24 atoms): 10 s on 4 vCPUs (AMD EPYC).", "r²SCAN+U single point, 54 runs (spin-polarised): from 9 s (24 atoms, 36 k-points) to 99 s (48 atoms, 96 k-points) on 16 vCPUs (AMD EPYC), summing to 22 min.", "r²SCAN+U search for the lowest filling of the orbitals (24 atoms, 12 k-points, spin-polarised, light settings): 33 s on 4 vCPUs (AMD EPYC).", "r²SCAN+U search for the lowest filling of the orbitals (48 atoms, 9 k-points, spin-polarised, light settings): 23 s on 16 vCPUs (AMD EPYC).", "r²SCAN+U relaxation, 5 runs (spin-polarised): from 45 s (48 atoms, 40 k-points, 2 steps) to 68 s (48 atoms, 24 k-points, 14 steps) on 16 vCPUs (AMD EPYC), summing to 4.8 min.", "r²SCAN+U single point with band energies, 3 runs (48 atoms, 96 k-points, spin-polarised): from 83 s (bands at 30 k-points) to 2.7 min (bands at 169 k-points) on 16 vCPUs (AMD EPYC), summing to 5.8 min.", "Together these used 8.8 vCPU-hours."]}}